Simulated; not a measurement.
{"material": "amorphous Be₀.₆Nd₀.₄O₁.₂ on InP", "family": "amorphous insulators on silicon, germanium and other cubic channels", "design": {"channel": "InP", "host": "Be", "guest": "Nd", "share": 0.4, "nitrogen": 0}, "what": "one cell of amorphous Be₀.₆Nd₀.₄O₁.₂", "formula": "Be33Nd22O66", "method": "Quenched from the melt with the learned potential PET-MAD, which also gave the vibrations, and relaxed with its cell in r²SCAN (our DFT code). The gap with vibrations is from one snapshot, so its difference from the gap at rest is noisy. A gap is at Γ. It passes over one filled level for every 20 anions, and up to as many empty ones that are spread over fewer than ten atoms. The optical permittivity is from r²SCAN in VASP.", "check_against_measurements": {"summary": "This method failed its check, against internal photoemission from one group on 12 channels and photoemission from seven groups on silicon. Between channels, a change in the insulator's conduction edge over the channel's valence edge was 0.68 eV off (root mean square), where 0.5 was allowed and predicting no change gives 0.70. A change of insulator was 0.69 eV off for electrons, against 0.64, and 0.87 for holes, against 0.92. Without silica, both were about twice as far off as predicting no change. Against internal photoemission, the conduction edges of insulators other than silica lay 0.5 eV too low on silicon, on average, and 0.5 eV too high on germanium. Barriers for holes were 0.7 eV too high on average, and Al₂O₃'s and HfO₂'s on silicon 0.9 to 2.3 eV too high. Nine of the alloy channels weren't compared, SiGe among them. The channel's gap, which the barrier for electrons subtracts, is unchecked, as are the density, the permittivity and the bonds.", "properties": {}}, "known_limit": "Where our DFT code holds a lanthanide's 4f shell in the core, it uses pslibrary's PAW files with an added f projector. That projector was set by agreement with VASP, so a repeat in VASP isn't wholly independent.", "caveats": ["The learned potential treated Nd as La. DFT has Nd with its 4f shell in the core, so the edges leave out any 4f levels.", "By our own rule, a cell is partly crystallised if its cations' strongest Bragg peak is over half a perfect crystal's. Glassy ones have 0.15 to 0.4 of it, and some lie between.", "The hybrid's gaps of these glasses can miss those of real films by about 2 eV either way. Silica's is 9.9 eV against a measured 8.9 (Afanas'ev and Stesmans, 2000)."], "quench_ps": 15.0, "partly_crystallised": false, "density_g_cm3": 5.263, "optical_permittivity_zz": 3.564, "gap_ev": {"r2scan": 4.256, "hse06": 5.276, "dielectric_dependent_pbe0": 6.308, "dielectric_dependent_pbe0_with_vibrations": 6.457}, "cations": {"Be": {"anions_around": 3.576, "median_bond_angstrom": 1.607}, "Nd": {"anions_around": 7.227, "median_bond_angstrom": 2.454}}, "largest_force_left_ev_angstrom": 0.042, "structure_from_learned_potential": {"lattice_angstrom": [[11.394, 0.0, 0.0], [0.0, 11.394, 0.0], [0.0, 0.0, 11.394]], "sites_fractional": [["Nd", 0.9027, 0.6911, 0.6461], ["Be", 0.2928, 0.2601, 0.2367], ["Nd", 0.2358, 0.5368, 0.65], ["Be", 0.7813, 0.6037, 0.198], ["Nd", 0.0168, 0.2259, 0.0776], ["O", 0.4966, 0.1038, 0.9603], ["O", 0.3643, 0.1809, 0.1403], ["O", 0.1619, 0.006, 0.3418], ["Nd", 0.3583, 0.0457, 0.4486], ["Be", 0.9686, 0.4732, 0.9687], ["O", 0.9959, 0.8572, 0.561], ["Be", 0.6577, 0.007, 0.5914], ["O", 0.8184, 0.9678, 0.8718], ["O", 0.8419, 0.8787, 0.3275], ["Nd", 0.5089, 0.9713, 0.1249], ["Be", 0.8515, 0.622, 0.9964], ["O", 0.3898, 0.1315, 0.6434], ["Be", 0.7264, 0.9509, 0.7675], ["O", 0.8876, 0.6619, 0.1317], ["Be", 0.9755, 0.4167, 0.5261], ["O", 0.7324, 0.9879, 0.109], ["O", 0.2885, 0.9674, 0.0694], ["O", 0.439, 0.4348, 0.8328], ["Nd", 0.7025, 0.1593, 0.9568], ["O", 0.5967, 0.1662, 0.1596], ["O", 0.2374, 0.0495, 0.7933], ["Nd", 0.5917, 0.361, 0.2272], ["O", 0.8894, 0.4825, 0.6055], ["Nd", 0.7745, 0.077, 0.2936], ["O", 0.0916, 0.6916, 0.7319], ["O", 0.0795, 0.8838, 0.1657], ["Nd", 0.3727, 0.6791, 0.939], ["Be", 0.8442, 0.3512, 0.3015], ["O", 0.5469, 0.5216, 0.3719], ["O", 0.5334, 0.3326, 0.0259], ["O", 0.4984, 0.927, 0.3292], ["O", 0.2453, 0.3043, 0.721], ["O", 0.363, 0.4864, 0.0463], ["Be", 0.029, 0.1215, 0.6367], ["Nd", 0.542, 0.7365, 0.6398], ["O", 0.1115, 0.3983, 0.5502], ["Nd", 0.7944, 0.2003, 0.6538], ["Nd", 0.0335, 0.7994, 0.3715], ["Be", 0.5698, 0.8936, 0.438], ["Be", 0.2843, 0.1018, 0.0657], ["Nd", 0.482, 0.3225, 0.6602], ["Be", 0.7011, 0.7555, 0.8459], ["Be", 0.2604, 0.1533, 0.6932], ["Nd", 0.0772, 0.1848, 0.3948], ["O", 0.9717, 0.6073, 0.9172], ["O", 0.3698, 0.7893, 0.7606], ["Nd", 0.726, 0.4957, 0.4737], ["O", 0.6464, 0.0685, 0.731], ["Be", 0.9138, 0.9674, 0.6004], ["O", 0.5114, 0.7732, 0.0702], ["O", 0.033, 0.3695, 0.902], ["Be", 0.3891, 0.3231, 0.4024], ["Be", 0.8564, 0.4239, 0.1244], ["O", 0.9033, 0.1807, 0.8794], ["O", 0.2051, 0.5554, 0.8593], ["O", 0.6427, 0.7792, 0.4328], ["O", 0.3692, 0.3827, 0.2602], ["Be", 0.1582, 0.0586, 0.9055], ["Be", 0.354, 0.4868, 0.1769], ["O", 0.9377, 0.0948, 0.5253], ["Be", 0.2098, 0.663, 0.1758], ["Be", 0.9967, 0.5851, 0.1587], ["O", 0.1719, 0.6462, 0.4823], ["O", 0.8525, 0.6805, 0.4452], ["O", 0.2297, 0.7414, 0.0709], ["O", 0.6795, 0.2955, 0.8055], ["Nd", 0.2536, 0.3615, 0.9203], ["O", 0.68, 0.1009, 0.4888], ["Nd", 0.4566, 0.9959, 0.7866], ["O", 0.9504, 0.3741, 0.396], ["Be", 0.982, 0.2748, 0.8232], ["Be", 0.7764, 0.7852, 0.4006], ["O", 0.2691, 0.8595, 0.5113], ["Nd", 0.1636, 0.8815, 0.6852], ["Nd", 0.8868, 0.8802, 0.0536], ["O", 0.9789, 0.0852, 0.2263], ["O", 0.4016, 0.6647, 0.4907], ["Be", 0.1326, 0.2902, 0.6402], ["O", 0.6643, 0.3206, 0.5687], ["Be", 0.4858, 0.2068, 0.0667], ["Be", 0.4625, 0.531, 0.4869], ["O", 0.8176, 0.4771, 0.9974], ["Be", 0.2827, 0.729, 0.486], ["O", 0.2848, 0.2287, 0.3814], ["Be", 0.6196, 0.6778, 0.0482], ["O", 0.1571, 0.292, 0.2127], ["O", 0.842, 0.2893, 0.1641], ["O", 0.5364, 0.9354, 0.5632], ["O", 0.0935, 0.6307, 0.2389], ["Be", 0.0833, 0.998, 0.2345], ["O", 0.6214, 0.8567, 0.8111], ["O", 0.3122, 0.5997, 0.2387], ["Be", 0.1974, 0.8708, 0.0961], ["O", 0.5512, 0.53, 0.6048], ["O", 0.5598, 0.5715, 0.97], ["O", 0.9883, 0.018, 0.7174], ["O", 0.7461, 0.7133, 0.9658], ["Nd", 0.1748, 0.4673, 0.3512], ["O", 0.1967, 0.1646, 0.9838], ["O", 0.362, 0.4291, 0.4991], ["O", 0.7982, 0.4795, 0.2486], ["Be", 0.9403, 0.0364, 0.848], ["O", 0.041, 0.999, 0.9407], ["O", 0.6584, 0.6435, 0.1775], ["Be", 0.0875, 0.6232, 0.8493], ["O", 0.722, 0.67, 0.7401], ["Nd", 0.4992, 0.7002, 0.2864], ["O", 0.1609, 0.144, 0.5909], ["Be", 0.6369, 0.2346, 0.4568], ["O", 0.0067, 0.2542, 0.6928], ["Nd", 0.6839, 0.4859, 0.835], ["Be", 0.4806, 0.4494, 0.9723], ["O", 0.7787, 0.9314, 0.6321], ["O", 0.735, 0.2872, 0.3617], ["O", 0.5075, 0.2558, 0.4139], ["O", 0.9976, 0.4594, 0.1097]]}, "structure_after_r2scan": {"lattice_angstrom": [[11.236, -0.134, 0.217], [-0.134, 11.19, -0.094], [0.217, -0.094, 11.367]], "sites_fractional": [["Nd", 0.9025, 0.6815, 0.6439], ["Be", 0.3032, 0.2612, 0.2302], ["Nd", 0.2282, 0.5433, 0.6399], ["Be", 0.7716, 0.6072, 0.1983], ["Nd", 0.021, 0.249, 0.092], ["O", 0.5151, 0.0978, 0.9603], ["O", 0.3696, 0.1815, 0.129], ["O", 0.152, 0.9971, 0.3413], ["Nd", 0.354, 0.0419, 0.4562], ["Be", 0.9639, 0.4752, 0.9695], ["O", 0.9946, 0.8522, 0.5664], ["Be", 0.6576, 0.0104, 0.5926], ["O", 0.8177, 0.9602, 0.8711], ["O", 0.842, 0.8879, 0.3392], ["Nd", 0.5025, 0.9747, 0.1272], ["Be", 0.8452, 0.6222, 0.9954], ["O", 0.3933, 0.1332, 0.6395], ["Be", 0.7267, 0.9483, 0.7658], ["O", 0.8813, 0.6703, 0.1343], ["Be", 0.9758, 0.4162, 0.5137], ["O", 0.7393, 0.9869, 0.114], ["O", 0.2928, 0.9636, 0.0637], ["O", 0.462, 0.3959, 0.8317], ["Nd", 0.726, 0.1436, 0.9669], ["O", 0.599, 0.165, 0.167], ["O", 0.2431, 0.0572, 0.7933], ["Nd", 0.6033, 0.3665, 0.2294], ["O", 0.8863, 0.4782, 0.5942], ["Nd", 0.7764, 0.0817, 0.2932], ["O", 0.0895, 0.6839, 0.7281], ["O", 0.0684, 0.8904, 0.1573], ["Nd", 0.3731, 0.679, 0.9393], ["Be", 0.8474, 0.3602, 0.306], ["O", 0.5454, 0.5293, 0.3699], ["O", 0.558, 0.3364, 0.0273], ["O", 0.4903, 0.9267, 0.3318], ["O", 0.2454, 0.3142, 0.712], ["O", 0.3592, 0.472, 0.0342], ["Be", 0.0285, 0.122, 0.6387], ["Nd", 0.5406, 0.741, 0.6411], ["O", 0.108, 0.3925, 0.5455], ["Nd", 0.8012, 0.2058, 0.6446], ["Nd", 0.0313, 0.8066, 0.3732], ["Be", 0.5623, 0.8952, 0.4399], ["Be", 0.2833, 0.1001, 0.0623], ["Nd", 0.457, 0.3333, 0.6363], ["Be", 0.6949, 0.745, 0.8435], ["Be", 0.2621, 0.1524, 0.6895], ["Nd", 0.0877, 0.1859, 0.3973], ["O", 0.9731, 0.6104, 0.921], ["O", 0.3722, 0.7917, 0.7667], ["Nd", 0.7132, 0.5029, 0.4809], ["O", 0.6555, 0.0748, 0.7348], ["Be", 0.9119, 0.9637, 0.5983], ["O", 0.5089, 0.773, 0.0752], ["O", 0.0289, 0.3671, 0.9101], ["Be", 0.3908, 0.3285, 0.392], ["Be", 0.8477, 0.4282, 0.1252], ["O", 0.9409, 0.1485, 0.9229], ["O", 0.2117, 0.5531, 0.8501], ["O", 0.6345, 0.7802, 0.4315], ["O", 0.3856, 0.3833, 0.2535], ["Be", 0.1567, 0.0507, 0.9052], ["Be", 0.3568, 0.4806, 0.1661], ["O", 0.9413, 0.0963, 0.5247], ["Be", 0.207, 0.6632, 0.1713], ["Be", 0.9904, 0.5935, 0.1632], ["O", 0.1611, 0.6528, 0.4795], ["O", 0.8425, 0.6815, 0.4512], ["O", 0.2196, 0.7379, 0.0633], ["O", 0.8001, 0.2935, 0.8312], ["Nd", 0.2459, 0.3559, 0.9083], ["O", 0.6782, 0.1074, 0.4904], ["Nd", 0.459, 0.0016, 0.786], ["O", 0.9654, 0.3743, 0.3812], ["Be", 0.9486, 0.2693, 0.8414], ["Be", 0.7727, 0.7912, 0.4103], ["O", 0.2602, 0.8701, 0.5249], ["Nd", 0.1488, 0.884, 0.7011], ["Nd", 0.8882, 0.8709, 0.046], ["O", 0.9805, 0.1012, 0.234], ["O", 0.392, 0.6754, 0.4892], ["Be", 0.1258, 0.2913, 0.6437], ["O", 0.6597, 0.3332, 0.6029], ["Be", 0.5008, 0.2076, 0.0643], ["Be", 0.4526, 0.5426, 0.4796], ["O", 0.8094, 0.4813, 0.0012], ["Be", 0.273, 0.74, 0.4891], ["O", 0.2955, 0.2204, 0.3717], ["Be", 0.6138, 0.6732, 0.0418], ["O", 0.1698, 0.3056, 0.2157], ["O", 0.8289, 0.2923, 0.1665], ["O", 0.5319, 0.9394, 0.5673], ["O", 0.0895, 0.6361, 0.2431], ["Be", 0.0748, 0.0023, 0.2333], ["O", 0.6193, 0.8509, 0.8067], ["O", 0.313, 0.5989, 0.2252], ["Be", 0.188, 0.8708, 0.0835], ["O", 0.5284, 0.5374, 0.5997], ["O", 0.5547, 0.5734, 0.9527], ["O", 0.9829, 0.0172, 0.7156], ["O", 0.7456, 0.7166, 0.9643], ["Nd", 0.1753, 0.4758, 0.3485], ["O", 0.1861, 0.1569, 0.9918], ["O", 0.3474, 0.4378, 0.4848], ["O", 0.7957, 0.4873, 0.2568], ["Be", 0.9494, 0.0215, 0.8517], ["O", 0.0607, 0.9471, 0.9119], ["O", 0.6456, 0.6246, 0.1667], ["Be", 0.0906, 0.6205, 0.8484], ["O", 0.717, 0.6513, 0.7391], ["Nd", 0.4971, 0.7026, 0.2836], ["O", 0.1633, 0.1435, 0.5902], ["Be", 0.638, 0.2417, 0.4663], ["O", 0.003, 0.2492, 0.7051], ["Nd", 0.6818, 0.4584, 0.8298], ["Be", 0.4838, 0.4389, 0.9684], ["O", 0.7736, 0.9268, 0.6263], ["O", 0.7394, 0.3033, 0.3815], ["O", 0.5122, 0.2741, 0.4255], ["O", 0.9904, 0.4651, 0.1124]]}, "run_times": ["r²SCAN and HSE06 on the channel's crystal in our DFT code (8 atoms): 28 s on 16 vCPUs (AMD EPYC).", "melt, quench and vibrations of the glass with PET-MAD, 6 runs (121 atoms): 1,303 to 3,117 s each on 4 vCPUs (AMD EPYC, Intel Xeon).", "r²SCAN relaxation of the glass in our DFT code, 6 runs (121 atoms): 171 to 820 s each on 16 vCPUs (AMD EPYC, Intel Xeon).", "levels of the glass in our DFT code, once with HSE06 and twice with dielectric-dependent PBE0, 6 runs (121 atoms): 179 to 429 s each on 16 vCPUs (AMD EPYC, Intel Xeon).", "melt and quench of the insulator on the channel with PET-MAD, 10 runs (265 atoms): 615 to 1,478 s each on 16 vCPUs (AMD EPYC, Intel Xeon).", "r²SCAN relaxation of the stack in our DFT code, 10 runs (265 atoms): 274 to 364 s each on 16 vCPUs (AMD EPYC, Intel Xeon)."]}